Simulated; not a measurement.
{"formula": "AgCuHgGeS4", "space_group": "I-4", "property": "dielectric response", "method": {"name": "r²SCAN perturbation theory, at 0 K", "program": "dft", "known_error": "In our tests against measurements, in r²SCAN, electronic permittivities were typically 5% off (81 crystals)."}, "notes": ["The remaining notes are on the crystal's structure and ground state.", "The ground state's two gaps alone don't show whether spin–orbit coupling has inverted the bands.", "r²SCAN puts Cu's and Ag's filled d levels too high, so such a compound's gap is typically 0.6 to 1.1 eV too narrow, and can close."], "caution": "Some of these results are doubtful; see the notes after them.", "structure": {"cell": {"a": 5.632, "c": 10.805}, "sites": [["Ag", "2a", 0, 0, 0], ["Cu", "2b", 0, 0, 0.5], ["Hg", "2c", 0, 0.5, 0.25], ["Ge", "2d", 0, 0.5, 0.75], ["S", "8g", 0.2051, 0.2579, 0.6237]], "relaxed_in": "r²SCAN", "starting_structure": "a calculated one from the Open Quantum Materials Database"}, "values": {"static_permittivity": null, "electronic_permittivity": null, "ionic_permittivity": null, "refractive_index": null, "principal_refractive_indices": null, "birefringence": null, "reflectance_below_the_gap": null, "electronic_polarisability_Å3_per_formula_unit": null, "static_permittivity_tensor": null, "electronic_permittivity_tensor": null, "born_charges_e": null, "infrared_active_frequencies_cm-1": null, "permittivity_that_each_adds": null, "other_optical_frequencies_cm-1": null, "highest_polar_longitudinal_frequency_cm-1": null}, "ground_state": {"method": "r²SCAN", "program": "dft", "energy_above_hull_meV_per_atom": 6, "magnetic_order": "none"}, "notes_on_the_results": {"notes": ["The k-mesh may be coarse for the vibrations. It wasn't refined further, since a small error in their forces would change the static permittivity by under 4%.", "The numbers that follow are only as calculated, and are too unsure to count as results. In r²SCAN the least direct gap is only 0.27 eV, which is too small for us to rely on the response to a field.", "Electronic permittivity ε∞, with the ions held: 10.22 in the plane of a and b and 9.68 along c, with a mean of 10.04. Well below the gap and above the vibrations, the mean gives a refractive index of 3.168, and the birefringence is 0.085, with the lower index for a field along c. The least direct gap is only 0.27 eV in r²SCAN, whose gaps are usually too narrow, so the electronic permittivity and the figures that follow from it may be too large. In our tests r²SCAN's ε∞ was 7% above measurement in GaAs, but 29% in Cu₂O, whose band edge has d states.", "Born charges in e, as means over directions: Ag +1.16, Cu +0.93, Hg +2.77 (principal values +2.00, +3.16 and +3.16), Ge +2.97 (principal values +2.46, +3.22 and +3.22), S −1.96 (principal values −3.20, −1.60 and −1.08).", "Static permittivity, with the ions free and the cell held: 17.3 in the plane of a and b and 13.0 along c, with a mean of 15.9. Of the 5.84 that the ions add to the mean permittivity, 1.34 comes from the vibration at 31 cm⁻¹ (kinetic energy 45% Hg, 35% Ag and 11% S), 0.93 from that at 135 cm⁻¹ (32% Cu, 27% Ge, 21% S and 12% Hg) and 0.79 from that at 227 cm⁻¹ (81% S). The polar vibrations' mean frequency, weighted by what each adds and taken over inverse squares, is 59 cm⁻¹.", "Optical vibrations at Γ, without the longitudinal shift, in cm⁻¹: 31* (×2), 45*, 55*, 87* (×2), 135* (×2), 143*, 227* (×2), 243*, 250* (×2), 254, 274, 292*, 337, 349* (×2), 366*. Those marked * are infrared-active. The lowest optical vibration's kinetic energy is 45% Hg, 35% Ag and 11% S, and the highest one's 69% S and 30% Ge. With the field that a long polar wave brings, the highest frequency in any direction is 375 cm⁻¹.", "Spin–orbit coupling may invert the bands, and these values, which leave it out, could then be far off."]}, "run_times": {"this_property": ["r²SCAN DFPT Γ-point phonons, permittivity and Born charges with their ground state (8 atoms, 245 k-points): 33 min on 16 vCPUs (AMD EPYC).", "r²SCAN DFPT permittivity and Born charges with their ground state (8 atoms, 864 k-points, 11,520-point non-uniform k-mesh for the field's response in a reduced basis): 2.6 h on 32 vCPUs (Intel Xeon).", "Together these used 91 vCPU-hours."]}}